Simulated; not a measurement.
{"material": "amorphous Si₀.₆Tb₀.₄O₁.₈ on monolayer WS₂", "family": "amorphous insulators on monolayer channels", "design": {"channel": "WS2", "host": "Si", "guest": "Tb", "share": 0.4, "nitrogen": 0}, "what": "one periodic stack of amorphous Si₀.₆Tb₀.₄O₁.₈ and monolayer WS₂, with two interfaces", "formula": "Tb16W12H8O76S24Si24", "method": "A stack is periodic, with one perfect trigonal prismatic sheet of 12 formula units between the two faces of a film of the insulator. The film was melted and quenched alone by the learned potential PET-MAD, with every mass set to 25 u, and four hydrogens on each face, which extra anions balance (two H₂O in an oxide). Restraints kept it within 21 Å, the anions apart, and each hydrogen on an anion near its face. That potential, with D3's dispersion, laid the sheet on the film and set the stack's height. Then r²SCAN+rVV10 relaxed its atoms for up to about eight steps at Γ, and r²SCAN at one other k-point lined up the sheet and the film's middle by the potentials at their atoms. The insulator's edges are medians over 6 cells of the glass alone, which PET-MAD quenched and r²SCAN relaxed. They are from PBE0 with 1/ε∞ of exact exchange, in one snapshot of PET-MAD's zero-point and 300 K vibrations. The sheet is cut from the 2H crystal, as r²SCAN+rVV10 relaxes that. Its edges are the free sheet's in HSE06, each moved as spin–orbit coupling moves r²SCAN's. The code is our DFT code, but for the crystal, the spin–orbit shifts and the glass's ε∞, which are VASP's.", "check_against_measurements": {"summary": "This method failed its check, against 20 barriers for holes by photoemission on MoS₂ and WS₂ of one or more layers. A change of insulator was 1.31 eV off (root mean square), where 0.5 was allowed and predicting no change gives 1.28. The values were 1.0 eV off, and the worst, one each of TiO₂ and ZnO, 2.5 eV. Three changes of channel on silica were 0.95 eV off, against 0.57. Six conduction edges by internal photoemission were from 0.4 eV too low to 1.4 eV too high. These figures are from before hydrogen was tethered to the anions in the melt. The channel's gap, which the barrier for electrons subtracts, is unchecked, as are the density, the permittivity and the bonds.", "properties": {}}, "known_limit": "Where our DFT code holds a lanthanide's 4f shell in the core, it uses pslibrary's PAW files with an added f projector. That projector was set by agreement with VASP, so a repeat in VASP isn't wholly independent.", "caveats": ["The barriers rest on the dipoles of the film's faces, which the potential and the assumed amount of hydrogen set, and the standard errors leave that out. The potential feels no long-range field, and nothing keeps a film unpolarised. So a stack's barriers are for the film's middle, between faces whose own can differ by 2 eV. An insulator that is grown on a sheet may meet it quite differently, and its screening of the sheet's gap isn't included.", "A stack has a gap if r²SCAN gives it over 0.3 eV at its one k-point. The others are averaged in, and the mean is unsound if they are the majority.", "The learned potential treated Tb as Y. DFT has Tb with its 4f shell in the core, so the edges leave out any 4f levels.", "By our own rule, a cell is partly crystallised if its cations' strongest Bragg peak is over half a perfect crystal's. Glassy ones have 0.15 to 0.4 of it, and some lie between.", "The hybrid's gaps of these glasses can miss those of real films by about 2 eV either way. Silica's is 9.9 eV against a measured 8.9 (Afanas'ev and Stesmans, 2000).", "The quick quench leaves defects in some films, such as molecules of water, or silicon with under four anions."], "against_photoemission": "This very pair wasn't compared. In the check's SiO₂ on monolayer WS₂, the barrier for holes is 0.97 eV above one group's measured value. In the check's SiO₂ on multilayer WS₂, the insulator's conduction edge over the channel's valence edge is 0.59 eV above one group's measured value, and the barrier for holes is 0.85 eV above one group's measured value. This design may miss by another amount.", "this_stack": {"electron_barrier_ev": 3.473, "hole_barrier_ev": 1.82, "r2scan_gap_at_one_k_point_ev": 2.43}, "mean_of_all_stacks": {"electron_barrier_ev": 2.504, "hole_barrier_ev": 2.789, "percent_with_a_gap": 100.0}, "partly_crystallised": false, "strongest_bragg_peak_of_the_cations": 0.232, "closest_pair_across_without_hydrogen": {"atoms": "S–O", "angstrom": 3.07}, "hydrogens_on_no_anion": 0, "oxygens_with_two_or_more_hydrogens": 1, "silicons_with_under_four_anions": 0, "quench_ps": 14.4, "structure_from_learned_potential": {"lattice_angstrom": [[10.97, 0.0, 0.0], [-5.485, 9.5, 0.0], [0.0, 0.0, 26.332]], "sites_fractional": [["W", 0.1737, 0.6649, 0.0485], ["S", 0.8409, 0.3319, 0.9887], ["S", 0.8402, 0.3311, 0.1073], ["W", 0.3409, 0.9989, 0.0484], ["S", 0.0082, 0.6653, 0.9893], ["S", 0.0075, 0.6652, 0.1079], ["W", 0.174, 0.1645, 0.0484], ["S", 0.8417, 0.8317, 0.9887], ["S", 0.8407, 0.8318, 0.1076], ["W", 0.3404, 0.4972, 0.0479], ["S", 0.0078, 0.1645, 0.9888], ["S", 0.0071, 0.1647, 0.1075], ["W", 0.5077, 0.8319, 0.0482], ["S", 0.1743, 0.4988, 0.9889], ["S", 0.1726, 0.4968, 0.1067], ["W", 0.508, 0.332, 0.0479], ["S", 0.1745, 0.9981, 0.9891], ["S", 0.175, 0.9988, 0.1078], ["W", 0.6755, 0.6648, 0.048], ["S", 0.3407, 0.3312, 0.9889], ["S", 0.3417, 0.332, 0.1074], ["W", 0.8409, 0.9979, 0.0481], ["S", 0.5073, 0.6645, 0.989], ["S", 0.5085, 0.6647, 0.1065], ["W", 0.6744, 0.1647, 0.0477], ["S", 0.34, 0.8315, 0.9895], ["S", 0.3413, 0.8326, 0.1075], ["W", 0.8407, 0.4983, 0.0483], ["S", 0.5072, 0.1646, 0.9883], ["S", 0.5087, 0.1661, 0.1067], ["W", 0.0077, 0.8319, 0.0485], ["S", 0.6745, 0.498, 0.9887], ["S", 0.6739, 0.4981, 0.1076], ["W", 0.0065, 0.3304, 0.0479], ["S", 0.6737, 0.9974, 0.9886], ["S", 0.6738, 0.9985, 0.1072], ["O", 0.9696, 0.6815, 0.3453], ["O", 0.3964, 0.762, 0.7777], ["O", 0.2942, 0.3929, 0.5465], ["Si", 0.3215, 0.2729, 0.5204], ["Tb", 0.883, 0.5125, 0.7979], ["Si", 0.5128, 0.943, 0.5024], ["Si", 0.063, 0.4173, 0.321], ["O", 0.049, 0.4435, 0.3828], ["O", 0.2288, 0.15, 0.3474], ["Si", 0.6754, 0.8698, 0.6987], ["O", 0.6715, 0.1474, 0.596], ["O", 0.4996, 0.7382, 0.3713], ["O", 0.0775, 0.0179, 0.7108], ["Tb", 0.4079, 0.6651, 0.2877], ["O", 0.2263, 0.5986, 0.7071], ["Tb", 0.1856, 0.744, 0.576], ["O", 0.1884, 0.1181, 0.5331], ["O", 0.078, 0.839, 0.5162], ["O", 0.2834, 0.9767, 0.295], ["O", 0.7709, 0.7804, 0.3476], ["Si", 0.945, 0.4076, 0.5243], ["O", 0.4686, 0.4782, 0.6241], ["Tb", 0.6051, 0.8469, 0.8249], ["Tb", 0.6324, 0.535, 0.696], ["O", 0.4258, 0.5474, 0.7456], ["O", 0.2861, 0.5586, 0.4337], ["O", 0.5424, 0.0828, 0.4753], ["Si", 0.9688, 0.6823, 0.4922], ["O", 0.9471, 0.1479, 0.7452], ["O", 0.3909, 0.897, 0.5467], ["Si", 0.1661, 0.7014, 0.6849], ["O", 0.4626, 0.2911, 0.5543], ["O", 0.3244, 0.2015, 0.6411], ["Si", 0.1747, 0.9914, 0.3321], ["O", 0.926, 0.9504, 0.5568], ["O", 0.7774, 0.2693, 0.6843], ["Tb", 0.709, 0.3346, 0.3145], ["O", 0.7224, 0.9551, 0.6462], ["O", 0.3316, 0.3211, 0.8132], ["Tb", 0.0099, 0.3898, 0.6742], ["Si", 0.6563, 0.7483, 0.3926], ["Tb", 0.7291, 0.7902, 0.5117], ["O", 0.0212, 0.9186, 0.3049], ["O", 0.6109, 0.3483, 0.6387], ["Si", 0.4574, 0.322, 0.6147], ["Tb", 0.8581, 0.1104, 0.587], ["Tb", 0.2582, 0.8472, 0.8097], ["O", 0.3378, 0.0333, 0.7647], ["O", 0.3864, 0.2959, 0.4655], ["O", 0.7842, 0.8013, 0.8208], ["O", 0.2095, 0.3059, 0.7198], ["O", 0.9101, 0.3622, 0.2984], ["Si", 0.2204, 0.2866, 0.361], ["O", 0.5025, 0.7591, 0.6863], ["Si", 0.4022, 0.5423, 0.5756], ["Tb", 0.5101, 0.9081, 0.6157], ["O", 0.1233, 0.3056, 0.3192], ["Si", 0.0815, 0.9627, 0.5558], ["O", 0.3377, 0.6376, 0.2027], ["O", 0.5977, 0.5877, 0.4132], ["O", 0.4764, 0.3492, 0.735], ["O", 0.7203, 0.8576, 0.4368], ["O", 0.6442, 0.4038, 0.2429], ["Si", 0.5419, 0.449, 0.3774], ["Si", 0.4396, 0.0314, 0.2721], ["O", 0.5641, 0.1168, 0.3104], ["O", 0.0477, 0.5989, 0.6456], ["O", 0.1532, 0.2886, 0.4158], ["O", 0.5437, 0.6381, 0.5453], ["Si", 0.0615, 0.1564, 0.7061], ["O", 0.6902, 0.3087, 0.8085], ["O", 0.5897, 0.3383, 0.3943], ["O", 0.6433, 0.942, 0.5348], ["Si", 0.8915, 0.7618, 0.3163], ["O", 0.7943, 0.3519, 0.5013], ["O", 0.1354, 0.9165, 0.6055], ["Tb", 0.2748, 0.0162, 0.6822], ["Si", 0.3687, 0.7173, 0.4125], ["O", 0.0281, 0.7405, 0.8194], ["O", 0.96, 0.3444, 0.5781], ["O", 0.1285, 0.7829, 0.7266], ["Si", 0.348, 0.3721, 0.7559], ["Si", 0.105, 0.7435, 0.386], ["O", 0.5047, 0.0782, 0.6691], ["O", 0.1912, 0.556, 0.2953], ["O", 0.4386, 0.8807, 0.2555], ["O", 0.6711, 0.9504, 0.7488], ["O", 0.8128, 0.6494, 0.4934], ["O", 0.3719, 0.0302, 0.8638], ["O", 0.4357, 0.7858, 0.8775], ["O", 0.7424, 0.7708, 0.7077], ["Si", 0.6505, 0.5439, 0.2644], ["Tb", 0.4599, 0.2157, 0.8095], ["Tb", 0.7828, 0.1876, 0.7662], ["O", 0.4559, 0.1119, 0.2184], ["Si", 0.6441, 0.2129, 0.6465], ["Si", 0.1296, 0.4198, 0.4304], ["O", 0.8155, 0.6781, 0.2645], ["O", 0.0371, 0.671, 0.4393], ["O", 0.7193, 0.0681, 0.8431], ["Tb", 0.5862, 0.2891, 0.477], ["O", 0.0076, 0.583, 0.5302], ["O", 0.6402, 0.5046, 0.3261], ["O", 0.255, 0.741, 0.3794], ["O", 0.2931, 0.8247, 0.6519], ["O", 0.3854, 0.4125, 0.3575], ["O", 0.814, 0.5904, 0.7387], ["O", 0.5381, 0.5926, 0.2525], ["O", 0.0183, 0.1935, 0.6505], ["O", 0.4425, 0.8167, 0.4598], ["O", 0.0489, 0.3915, 0.4834], ["Tb", 0.939, 0.8169, 0.7557], ["O", 0.9651, 0.4108, 0.7562], ["O", 0.3269, 0.6284, 0.594], ["Si", 0.3851, 0.667, 0.7301], ["O", 0.1601, 0.9104, 0.3853], ["H", 0.3949, 0.617, 0.1799], ["H", 0.4086, 0.8558, 0.2206], ["H", 0.515, 0.2146, 0.2198], ["H", 0.2403, 0.5715, 0.195], ["H", 0.6953, 0.1088, 0.8709], ["H", 0.3929, 0.0158, 0.8979], ["H", 0.8309, 0.7951, 0.8509], ["H", 0.4164, 0.7429, 0.9105]]}, "structure_after_r2scan": {"lattice_angstrom": [[10.97, 0.0, 0.0], [-5.485, 9.5, 0.0], [0.0, 0.0, 26.332]], "sites_fractional": [["W", 0.1791, 0.7113, 0.0407], ["S", 0.8461, 0.3783, 0.9806], ["S", 0.8469, 0.3785, 0.1], ["W", 0.3472, 0.0464, 0.0412], ["S", 0.0134, 0.7118, 0.9809], ["S", 0.0128, 0.7116, 0.1003], ["W", 0.18, 0.2121, 0.0406], ["S", 0.847, 0.8785, 0.9808], ["S", 0.8468, 0.8786, 0.1001], ["W", 0.3468, 0.5455, 0.0404], ["S", 0.0134, 0.2113, 0.9807], ["S", 0.013, 0.2119, 0.1], ["W", 0.5138, 0.8784, 0.0409], ["S", 0.1801, 0.5456, 0.9807], ["S", 0.1786, 0.5439, 0.0995], ["W", 0.5138, 0.379, 0.0406], ["S", 0.1804, 0.0455, 0.9813], ["S", 0.1797, 0.0454, 0.1004], ["W", 0.6804, 0.7119, 0.0404], ["S", 0.3468, 0.3786, 0.9809], ["S", 0.3469, 0.379, 0.1002], ["W", 0.8467, 0.0451, 0.0404], ["S", 0.5139, 0.7122, 0.9809], ["S", 0.5142, 0.7116, 0.1001], ["W", 0.6799, 0.212, 0.0406], ["S", 0.3461, 0.8791, 0.9823], ["S", 0.3466, 0.8782, 0.1006], ["W", 0.8467, 0.5452, 0.0405], ["S", 0.5135, 0.2123, 0.9811], ["S", 0.5144, 0.2133, 0.1004], ["W", 0.0135, 0.8784, 0.0406], ["S", 0.6802, 0.5452, 0.9808], ["S", 0.6805, 0.5455, 0.1002], ["W", 0.0129, 0.378, 0.04], ["S", 0.6795, 0.0449, 0.981], ["S", 0.6804, 0.0455, 0.1003], ["O", 0.965, 0.6594, 0.3472], ["O", 0.3929, 0.7395, 0.7798], ["O", 0.2955, 0.381, 0.5482], ["Si", 0.3241, 0.2628, 0.5214], ["Tb", 0.8987, 0.5048, 0.7995], ["Si", 0.5146, 0.9284, 0.5032], ["Si", 0.0592, 0.3972, 0.324], ["O", 0.0467, 0.4244, 0.3857], ["O", 0.2219, 0.1278, 0.3486], ["Si", 0.6736, 0.8553, 0.7008], ["O", 0.6787, 0.1386, 0.5969], ["O", 0.4964, 0.7179, 0.3732], ["O", 0.0863, 0.0054, 0.7151], ["Tb", 0.4062, 0.6539, 0.2892], ["O", 0.2278, 0.5873, 0.7069], ["Tb", 0.1879, 0.7368, 0.5786], ["O", 0.191, 0.1066, 0.5327], ["O", 0.0764, 0.8254, 0.518], ["O", 0.2759, 0.9554, 0.2945], ["O", 0.7664, 0.7583, 0.3496], ["Si", 0.9506, 0.3958, 0.5281], ["O", 0.471, 0.4682, 0.6253], ["Tb", 0.5985, 0.8397, 0.8256], ["Tb", 0.6364, 0.5229, 0.6995], ["O", 0.4277, 0.5322, 0.7442], ["O", 0.2853, 0.5387, 0.4354], ["O", 0.5471, 0.0675, 0.4744], ["Si", 0.9687, 0.667, 0.4948], ["O", 0.9442, 0.1039, 0.7587], ["O", 0.3942, 0.8881, 0.5476], ["Si", 0.1701, 0.6958, 0.6882], ["O", 0.4637, 0.2789, 0.5559], ["O", 0.3271, 0.193, 0.6433], ["Si", 0.1687, 0.9698, 0.3327], ["O", 0.9298, 0.9406, 0.559], ["O", 0.7839, 0.2627, 0.6848], ["Tb", 0.702, 0.3123, 0.3175], ["O", 0.7241, 0.9398, 0.6481], ["O", 0.3454, 0.3228, 0.8176], ["Tb", 0.0191, 0.3867, 0.6729], ["Si", 0.6526, 0.7276, 0.3947], ["Tb", 0.7312, 0.7781, 0.5141], ["O", 0.0144, 0.8956, 0.3059], ["O", 0.6145, 0.3389, 0.6395], ["Si", 0.4597, 0.312, 0.6164], ["Tb", 0.8638, 0.0983, 0.5913], ["Tb", 0.264, 0.8435, 0.8147], ["O", 0.3659, 0.0288, 0.7675], ["O", 0.3903, 0.2879, 0.4666], ["O", 0.7702, 0.7821, 0.8262], ["O", 0.2047, 0.2891, 0.7273], ["O", 0.9064, 0.3426, 0.3011], ["Si", 0.2146, 0.2643, 0.3638], ["O", 0.5024, 0.7453, 0.6871], ["Si", 0.402, 0.5307, 0.5779], ["Tb", 0.5133, 0.8994, 0.6174], ["O", 0.1179, 0.2845, 0.3221], ["Si", 0.0853, 0.9529, 0.5572], ["O", 0.3227, 0.5895, 0.2034], ["O", 0.594, 0.5679, 0.416], ["O", 0.475, 0.3323, 0.7371], ["O", 0.7181, 0.8394, 0.4381], ["O", 0.6352, 0.3807, 0.2456], ["Si", 0.5358, 0.4274, 0.381], ["Si", 0.4298, 0.0112, 0.2695], ["O", 0.556, 0.0943, 0.3075], ["O", 0.0499, 0.5981, 0.6482], ["O", 0.1471, 0.2662, 0.4187], ["O", 0.5415, 0.627, 0.5466], ["Si", 0.0581, 0.1374, 0.7152], ["O", 0.7043, 0.3022, 0.8112], ["O", 0.5898, 0.3198, 0.3967], ["O", 0.6445, 0.9288, 0.5361], ["Si", 0.8857, 0.7386, 0.3183], ["O", 0.7979, 0.3361, 0.5065], ["O", 0.1419, 0.91, 0.6067], ["Tb", 0.285, 0.0107, 0.6869], ["Si", 0.3664, 0.6978, 0.4147], ["O", 0.0291, 0.7344, 0.8239], ["O", 0.9701, 0.3366, 0.5823], ["O", 0.1361, 0.774, 0.7321], ["Si", 0.3506, 0.3604, 0.7592], ["Si", 0.1016, 0.723, 0.3875], ["O", 0.5122, 0.0704, 0.6694], ["O", 0.1884, 0.5349, 0.2976], ["O", 0.4261, 0.8588, 0.2517], ["O", 0.6642, 0.9386, 0.7494], ["O", 0.8115, 0.631, 0.4968], ["O", 0.3429, 0.0354, 0.8681], ["O", 0.4171, 0.8171, 0.8713], ["O", 0.7418, 0.7589, 0.7122], ["Si", 0.6418, 0.5211, 0.2671], ["Tb", 0.4716, 0.213, 0.8132], ["Tb", 0.7905, 0.1766, 0.7664], ["O", 0.4442, 0.0921, 0.2162], ["Si", 0.6506, 0.2054, 0.6471], ["Si", 0.1281, 0.4005, 0.4331], ["O", 0.8073, 0.6542, 0.267], ["O", 0.0348, 0.6547, 0.4414], ["O", 0.7141, 0.0605, 0.8441], ["Tb", 0.5903, 0.2746, 0.48], ["O", 0.0116, 0.5705, 0.5324], ["O", 0.6303, 0.4825, 0.3286], ["O", 0.2517, 0.7201, 0.3813], ["O", 0.2975, 0.8182, 0.6549], ["O", 0.3794, 0.3893, 0.3611], ["O", 0.8196, 0.5826, 0.7429], ["O", 0.5302, 0.571, 0.2542], ["O", 0.0072, 0.1748, 0.6609], ["O", 0.4399, 0.7983, 0.4617], ["O", 0.0514, 0.3769, 0.4867], ["Tb", 0.9378, 0.8121, 0.7631], ["O", 0.9745, 0.3943, 0.7558], ["O", 0.3237, 0.6143, 0.5962], ["Si", 0.385, 0.6513, 0.7306], ["O", 0.157, 0.8898, 0.3858], ["H", 0.3701, 0.538, 0.1938], ["H", 0.4047, 0.8393, 0.216], ["H", 0.5051, 0.1945, 0.2187], ["H", 0.2241, 0.5216, 0.2085], ["H", 0.6916, 0.1173, 0.8656], ["H", 0.3044, 0.0389, 0.9007], ["H", 0.8118, 0.7682, 0.8563], ["H", 0.428, 0.8699, 0.9018]]}, "definitions": "The barrier for holes is the channel's valence edge less the insulator's, and that for electrons is the insulator's conduction edge less the channel's. By our own rule, the glass's valence edge passes over one filled level for every 20 anions, which in oxides usually puts it 0.2 to 0.7 eV under the highest, and with nitrogen can put it further. Its conduction edge passes over up to as many empty levels that are spread over fewer than ten atoms.", "run_times": ["r²SCAN and HSE06 on the channel in our DFT code, 2 runs (3 to 12 atoms): 22 to 28 s each on 16 vCPUs (AMD EPYC, Intel Xeon).", "melt, quench and vibrations of the glass with PET-MAD, 6 runs (112 atoms): 1,760 to 2,272 s each on 4 vCPUs (AMD EPYC, Intel Xeon).", "r²SCAN relaxation of the glass in our DFT code, 6 runs (112 atoms): 105 to 449 s each on 16 vCPUs (AMD EPYC, Intel Xeon).", "levels of the glass in our DFT code, once with HSE06 and twice with dielectric-dependent PBE0, 6 runs (112 atoms): 232 to 529 s each on 16 vCPUs (AMD EPYC, Intel Xeon).", "melt and quench of the film with PET-MAD, 16 runs (124 atoms): 1,040 to 4,933 s each on 4 vCPUs (AMD EPYC, Intel Xeon).", "relaxation of the sheet on the film with PET-MAD and D3, 16 runs (160 atoms): 317 to 821 s each on 4 vCPUs (AMD EPYC, Intel Xeon).", "r²SCAN+rVV10 relaxation of the stack in our DFT code, 16 runs (160 atoms): 62 to 259 s each on 16 vCPUs (AMD EPYC, Intel Xeon)."]}